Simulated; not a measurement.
{"material": "amorphous SiO₂/largely crystalline HfO₂ with an oxide layer of 50% In and 50% Sn", "family": "dipole layers between amorphous silica and largely crystalline hafnia", "design": {"dopant": "Sn", "codopant": "In", "share": 50}, "added_cations_1e14_per_cm2": {"In": 3.63, "Sn": 3.63}, "method": "Learned potentials made this structure. NEP89 quenched the two films, and PET-MAD relaxed them, and then, with every mass set to 25 u, melted the middle of the stack at 5000 K, held it at 3200 K for 4.5 ps, cooled it to 1400 K in 9 ps and then to 100 K, and relaxed it. r²SCAN at 500 eV (PAW, Γ point, dipole correction) then relaxed it for up to 12 steps, towards 0.12 eV/Å. Atoms tagged 0 stayed where the potentials put them, and those tagged 2 moved as one body. The undoped stacks' and crystalline oxides' values were calculated beforehand in the DFT code, with the same PAW files. A threshold shift is the vacuum step of a blank, which is the same stack with a layer of HfO₂, less this stack's.", "check_against_measurements": "This method missed its check: for six elements, differences between mean shifts were 0.32 V off, where 0.25 was allowed and predicting no change gives 0.44. That supports a large change's direction, and not its size. The other quantities are unchecked. No measured shift was compared for In. No measured shift was compared for Sn.", "limits": "There is no silicon channel, gate metal or fixed charge, and the layer was put at the interface by hand. The potentials have no explicit long-range electrostatics. PET-MAD's energies favour large dipoles more than r²SCAN's do, so it probably exaggerates differences between layers. The slab's free faces can set its gap. The melt's height is fixed by an assumed volume for each oxide, which the added thickness mostly repeats.", "note": "This is one small glass. Its step scatters from glass to glass by 0.6 to 1.2 V, depending on the layer, so only the mean of many is a prediction. A state's shares are as the DFT code divides it among the atoms, and another division would give other shares.", "zero_of_the_shifts": "The blank only adds HfO₂ to HfO₂, which should shift nothing, yet its vacuum step lies 0.26 ± 0.05 V from that of the stack with no layer, for an unknown cause. So the zero of these shifts is unsure by about that much, and those from the blank were mostly more negative than the measured ones. This layer's mean shift is negative from the blank and positive from the stack with no layer, so the calculation doesn't show which way it moves a threshold.", "threshold_shift_of_all_cells_V": {"mean": -0.106, "standard_error": 0.069, "cells": 125, "mean_from_the_stack_with_no_layer": 0.149}, "r2SCAN": {"vacuum_step_hafnia_less_silica_eV": -1.8, "slab_gap_eV": 2.968, "highest_filled_state_shares": {"Si": 0.02, "O": 0.95, "Hf": 0.02, "In": 0.01, "Sn": 0.0}, "lowest_empty_state_shares": {"Si": 0.01, "O": 0.57, "Hf": 0.13, "In": 0.04, "Sn": 0.25}, "threshold_shift_V": 0.199, "largest_force_left_eV_per_angstrom": 0.099, "dopants": {"In": {"effective_coordination_number": 4.8, "oxygen_bond_angstrom": 2.117, "share_of_its_oxygens_on_Si": 0.35, "share_of_its_oxygens_on_Hf": 0.7}, "Sn": {"effective_coordination_number": 5.19, "oxygen_bond_angstrom": 2.052, "share_of_its_oxygens_on_Si": 0.2, "share_of_its_oxygens_on_Hf": 0.75}}, "Si_O_Si_bridges": 41, "oxygens_on_one_Si": 14, "O_O_bonds": 0}, "structure_from_the_learned_potentials": {"cell_angstrom": [10.5, 10.5, 29.0], "elements": "Si Si Si Si O Si O O O O O O O O Si O Si O O O O Si Si O Si O Si Si O Si O Si O O Si O O Si Si O Si O O O Si O Si O O O O O O O O Si O O O Si O O O O O O Si O O O Si O O O O Hf Hf Hf O O Hf O Hf O Hf O O Hf O O Hf Hf O O Hf Hf O O Hf Hf O O O O Hf O O Hf O Hf O O Hf O O O O O O O Hf O O O O Hf Hf O O O O O Hf Hf O O O O O O O O Hf Hf O In O O O O Sn O In Sn O In O O O O Sn Sn In O O O", "tags": "1011010101001010100110011001000000101001000111001101111100101101010111101222222221111221111221211111112211122121212122121112112122111222121222221111111111111111111111", "positions_angstrom": [[5.28, 9.349, 11.806], [0.029, 0.477, 6.208], [7.143, 3.294, 11.002], [1.489, 1.14, 9.961], [0.359, 4.674, 5.569], [1.529, 3.922, 10.75], [9.82, 3.483, 7.591], [7.261, 4.785, 11.586], [0.684, 6.24, 7.778], [9.146, 0.085, 12.35], [0.181, 1.954, 5.557], [3.672, 9.9, 7.86], [0.119, 7.483, 10.053], [10.15, 7.222, 5.58], [4.567, 3.868, 9.528], [7.643, 7.976, 5.658], [10.363, 6.131, 9.158], [6.54, 6.491, 7.456], [8.519, 3.264, 5.288], [4.637, 9.911, 10.439], [1.98, 6.76, 11.884], [5.299, 6.483, 8.468], [2.772, 0.63, 7.259], [5.089, 2.374, 13.182], [8.401, 9.476, 11.465], [7.267, 3.893, 7.51], [9.726, 9.904, 8.729], [1.028, 8.821, 17.917], [4.418, 3.445, 7.959], [9.18, 8.419, 6.084], [9.658, 9.838, 5.409], [4.358, 3.107, 6.389], [4.987, 6.878, 5.377], [2.139, 1.494, 8.487], [1.354, 5.795, 13.031], [1.559, 10.446, 6.416], [5.234, 7.784, 12.1], [0.732, 6.16, 6.148], [6.57, 6.749, 5.868], [5.109, 7.97, 9.032], [3.713, 6.039, 6.04], [9.44, 8.628, 7.703], [3.912, 6.239, 7.644], [5.637, 2.979, 10.353], [3.923, 9.054, 9.263], [0.95, 9.088, 12.099], [8.556, 4.02, 8.465], [9.779, 0.637, 7.653], [4.779, 10.329, 13.01], [10.275, 6.188, 13.276], [2.232, 6.563, 5.647], [0.767, 2.521, 10.44], [5.265, 5.361, 9.614], [8.577, 7.961, 12.115], [8.241, 3.177, 9.786], [9.18, 7.364, 13.575], [7.074, 5.351, 5.217], [8.817, 5.601, 8.788], [1.516, 4.285, 12.364], [9.993, 3.36, 5.98], [0.612, 4.994, 10.01], [2.5, 0.851, 11.166], [3.708, 4.437, 5.692], [0.527, 10.331, 9.643], [3.584, 1.677, 6.3], [2.153, 5.882, 14.47], [7.146, 3.866, 5.886], [3.091, 3.88, 10.239], [2.571, 8.417, 9.909], [8.581, 9.649, 9.869], [1.399, 8.019, 10.995], [5.812, 2.971, 5.655], [0.96, 2.658, 19.433], [0.701, 6.643, 23.73], [7.705, 6.642, 23.723], [4.204, 0.024, 22.252], [5.954, 2.688, 23.353], [7.704, 0.026, 22.254], [5.954, 4.159, 21.96], [9.456, 6.687, 21.767], [9.453, 2.688, 23.359], [1.674, 10.348, 17.811], [5.195, 3.394, 14.921], [6.054, 5.806, 18.053], [2.536, 1.021, 16.168], [5.955, 6.686, 21.767], [9.455, 4.159, 21.969], [3.031, 6.302, 16.179], [6.776, 10.098, 14.864], [7.722, 0.537, 20.067], [9.613, 1.471, 19.655], [7.704, 5.274, 22.25], [7.7, 3.836, 23.78], [8.953, 1.0, 17.713], [0.704, 5.276, 22.255], [6.608, 0.994, 13.403], [4.286, 5.338, 20.054], [4.341, 7.847, 19.216], [8.832, 2.184, 16.085], [4.232, 3.975, 18.505], [6.178, 3.006, 18.531], [4.709, 7.381, 15.869], [2.451, 1.439, 21.77], [2.453, 9.412, 21.969], [0.435, 4.258, 18.342], [0.666, 0.267, 20.176], [9.087, 3.319, 19.163], [0.702, 0.026, 22.256], [5.956, 1.436, 21.77], [6.009, 7.007, 19.688], [2.45, 6.69, 21.772], [3.038, 2.231, 17.74], [4.204, 5.274, 22.251], [9.428, 5.721, 18.15], [4.206, 6.641, 23.725], [4.092, 2.579, 19.921], [9.453, 9.41, 21.964], [4.205, 3.834, 23.778], [4.164, 0.095, 20.105], [5.955, 9.408, 21.963], [7.655, 4.494, 18.433], [7.873, 8.06, 19.579], [7.575, 5.507, 20.174], [0.703, 1.393, 23.73], [7.803, 6.752, 14.254], [6.545, 6.199, 15.94], [2.454, 2.688, 23.356], [4.407, 4.614, 16.451], [7.702, 9.084, 23.78], [0.701, 9.086, 23.781], [9.929, 8.705, 17.726], [3.904, 10.25, 16.06], [2.475, 1.236, 19.559], [2.453, 7.938, 23.357], [4.204, 9.083, 23.779], [0.704, 3.836, 23.783], [2.371, 5.187, 17.955], [7.704, 1.393, 23.729], [0.654, 5.558, 20.099], [4.203, 1.392, 23.725], [2.454, 4.16, 21.966], [9.453, 1.439, 21.773], [5.954, 7.936, 23.353], [9.453, 7.937, 23.353], [7.576, 4.508, 16.397], [6.431, 6.253, 12.584], [7.045, 8.033, 16.799], [9.841, 8.529, 14.464], [1.922, 7.782, 17.007], [1.762, 0.44, 14.282], [0.079, 10.156, 13.619], [10.366, 3.328, 16.666], [2.626, 6.754, 19.646], [9.656, 7.034, 19.664], [1.019, 8.103, 19.452], [8.07, 9.535, 18.018], [6.888, 2.281, 15.114], [6.147, 10.412, 17.923], [9.662, 1.047, 14.847], [3.372, 2.421, 14.984], [5.589, 9.325, 16.214], [5.787, 1.222, 19.566], [3.254, 1.303, 12.984], [5.654, 5.23, 14.263], [6.846, 9.893, 11.809], [7.506, 2.181, 12.091]]}, "structure_after_r2SCAN": {"cell_angstrom": [10.5, 10.5, 29.0], "elements": "Si Si Si Si O Si O O O O O O O O Si O Si O O O O Si Si O Si O Si Si O Si O Si O O Si O O Si Si O Si O O O Si O Si O O O O O O O O Si O O O Si O O O O O O Si O O O Si O O O O Hf Hf Hf O O Hf O Hf O Hf O O Hf O O Hf Hf O O Hf Hf O O Hf Hf O O O O Hf O O Hf O Hf O O Hf O O O O O O O Hf O O O O Hf Hf O O O O O Hf Hf O O O O O O O O Hf Hf O In O O O O Sn O In Sn O In O O O O Sn Sn In O O O", "tags": "1011010101001010100110011001000000101001000111001101111100101101010111101222222221111221111221211111112211122121212122121112112122111222121222221111111111111111111111", "positions_angstrom": [[5.224, 9.301, 11.753], [0.029, 0.477, 6.208], [7.186, 3.232, 10.942], [1.462, 1.121, 9.929], [0.359, 4.674, 5.569], [1.526, 3.878, 10.698], [9.82, 3.483, 7.591], [7.359, 4.717, 11.531], [0.684, 6.24, 7.778], [9.096, -0.015, 12.252], [0.181, 1.954, 5.557], [3.672, 9.9, 7.86], [0.09, 7.464, 10.031], [10.15, 7.222, 5.58], [4.577, 3.858, 9.518], [7.643, 7.976, 5.658], [10.36, 6.109, 9.143], [6.54, 6.491, 7.456], [8.519, 3.264, 5.288], [4.559, 9.902, 10.419], [1.974, 6.694, 11.78], [5.299, 6.483, 8.468], [2.772, 0.63, 7.259], [5.133, 2.321, 13.006], [8.338, 9.404, 11.365], [7.267, 3.893, 7.51], [9.726, 9.904, 8.729], [1.009, 8.807, 17.644], [4.418, 3.445, 7.959], [9.18, 8.419, 6.084], [9.658, 9.838, 5.409], [4.358, 3.107, 6.389], [4.987, 6.878, 5.377], [2.139, 1.494, 8.487], [1.304, 5.736, 12.902], [1.559, 10.446, 6.416], [5.167, 7.736, 12.022], [0.732, 6.16, 6.148], [6.57, 6.749, 5.868], [5.126, 7.974, 9.026], [3.713, 6.039, 6.04], [9.44, 8.628, 7.703], [3.912, 6.239, 7.644], [5.67, 2.965, 10.303], [3.908, 9.028, 9.228], [0.992, 9.038, 12.028], [8.556, 4.02, 8.465], [9.779, 0.637, 7.653], [4.764, 10.271, 12.973], [10.226, 6.117, 13.115], [2.232, 6.563, 5.647], [0.742, 2.491, 10.409], [5.258, 5.368, 9.631], [8.518, 7.877, 11.969], [8.284, 3.109, 9.741], [9.148, 7.301, 13.426], [7.074, 5.351, 5.217], [8.817, 5.601, 8.788], [1.496, 4.216, 12.309], [9.993, 3.36, 5.98], [0.618, 4.964, 9.972], [2.477, 0.805, 11.11], [3.708, 4.437, 5.692], [0.516, 10.301, 9.642], [3.584, 1.677, 6.3], [2.089, 5.844, 14.327], [7.146, 3.866, 5.886], [3.102, 3.843, 10.23], [2.555, 8.353, 9.818], [8.526, 9.646, 9.791], [1.404, 7.968, 10.918], [5.812, 2.971, 5.655], [0.929, 2.634, 19.168], [0.676, 6.603, 23.407], [7.679, 6.602, 23.4], [4.179, -0.016, 21.929], [5.928, 2.648, 23.03], [7.678, -0.014, 21.931], [5.928, 4.119, 21.637], [9.43, 6.647, 21.444], [9.427, 2.648, 23.036], [1.67, 10.324, 17.54], [5.236, 3.363, 14.707], [6.033, 5.745, 17.791], [2.518, 1.017, 15.942], [5.93, 6.646, 21.444], [9.429, 4.119, 21.646], [3.025, 6.275, 15.958], [6.846, 9.981, 14.703], [7.699, 0.506, 19.76], [9.596, 1.448, 19.357], [7.679, 5.234, 21.927], [7.674, 3.796, 23.457], [8.968, 0.967, 17.423], [0.679, 5.236, 21.932], [6.638, 0.913, 13.276], [4.246, 5.319, 19.759], [4.349, 7.82, 18.898], [8.836, 2.196, 15.827], [4.212, 3.947, 18.243], [6.167, 2.959, 18.243], [4.678, 7.369, 15.593], [2.425, 1.399, 21.447], [2.427, 9.372, 21.646], [0.426, 4.226, 18.052], [0.642, 0.23, 19.856], [9.075, 3.291, 18.85], [0.676, -0.014, 21.933], [5.93, 1.396, 21.447], [6.032, 7.01, 19.367], [2.424, 6.65, 21.449], [2.979, 2.257, 17.49], [4.178, 5.234, 21.928], [9.402, 5.697, 17.827], [4.18, 6.601, 23.402], [4.099, 2.541, 19.642], [9.427, 9.37, 21.641], [4.179, 3.794, 23.455], [4.138, 0.057, 19.781], [5.929, 9.368, 21.64], [7.632, 4.452, 18.139], [7.894, 8.058, 19.288], [7.569, 5.494, 19.861], [0.678, 1.353, 23.407], [7.775, 6.697, 14.093], [6.491, 6.157, 15.698], [2.428, 2.648, 23.033], [4.418, 4.614, 16.203], [7.677, 9.044, 23.457], [0.675, 9.046, 23.458], [9.928, 8.69, 17.377], [3.918, 10.281, 15.841], [2.446, 1.211, 19.268], [2.427, 7.898, 23.034], [4.179, 9.043, 23.456], [0.678, 3.796, 23.46], [2.359, 5.157, 17.696], [7.678, 1.353, 23.406], [0.621, 5.534, 19.787], [4.177, 1.352, 23.402], [2.428, 4.12, 21.644], [9.428, 1.399, 21.45], [5.929, 7.896, 23.03], [9.427, 7.897, 23.03], [7.524, 4.441, 16.108], [6.412, 6.213, 12.353], [6.969, 7.965, 16.639], [9.827, 8.462, 14.304], [1.943, 7.764, 16.787], [1.732, 0.416, 14.128], [0.069, 10.098, 13.474], [10.384, 3.336, 16.367], [2.613, 6.759, 19.333], [9.637, 6.996, 19.351], [0.97, 8.086, 19.173], [8.07, 9.517, 17.683], [6.891, 2.194, 14.937], [6.134, 10.394, 17.647], [9.639, 1.031, 14.613], [3.384, 2.425, 14.775], [5.549, 9.271, 15.982], [5.769, 1.178, 19.258], [3.276, 1.288, 12.864], [5.616, 5.191, 14.015], [6.79, 9.816, 11.693], [7.565, 2.103, 12.004]]}, "run_times": ["melt and quench of 2 cells with the learned potential PET-MAD, 64 runs (166 atoms): 2,500 to 6,075 s each on 4 vCPUs (AMD EPYC, Intel Xeon).", "r²SCAN relaxation, 127 runs (166 atoms): 131 to 1,155 s each on 16 vCPUs (AMD EPYC, Intel Xeon).", "HSE06 single point, 4 runs (166 atoms): 437 to 1,219 s each on 16 vCPUs (AMD EPYC, Intel Xeon)."]}